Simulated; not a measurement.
{"formula": "SrSeO4", "space_group": "P2_1/c", "property": "point defect", "of": {"defect": "interstitial H"}, "method": {"name": "HSE06 supercell at one k-point, with the atoms held where r²SCAN left them after a search in PBEsol, and corrected for its size", "program": "VASP 6.6.1, with our DFT code for the band gap and the permittivities, and pydefect 0.10.1 for the correction"}, "notes": ["Charges from +1 to −1 were calculated, in a supercell of 72 atoms whose images lie 10.1 Å apart. There, at one mean-value k-point, away from Γ, VASP relaxed eleven defect structures with PBEsol, and then, with r²SCAN, the best at each charge that the defect held. A relaxation stops, often at its first step in the second functional, once it is predicted to gain under 4 meV more in the first or 8 meV in the second, and that gain is counted. One that runs out of steps may have up to 50 meV left. The size correction (after Kumagai and Oba) uses a static permittivity of 7.4 to 9.6 by axis.", "Only its likeliest places were calculated, so a lower one may have been missed. Only the nearest neighbours are listed, so longer bonds may be left out.", "The remaining notes are on the crystal's structure and ground state.", "The gap in r²SCAN is typically 20 to 30% too narrow, by our tests."], "caution": "Some of these results are doubtful; see the notes after them.", "structure": {"cell": {"a": 6.871, "b": 7.355, "c": 8.665, "beta": 127.03}, "sites": [["Sr", "4e", 0.1787, 0.1567, 0.2795], ["Se", "4e", 0.3085, 0.665, 0.1935], ["O", "4e", 0.1165, 0.6621, 0.6148], ["O", "4e", 0.1913, 0.5047, 0.2469], ["O", "4e", 0.3287, 0.6099, 0.0194], ["O", "4e", 0.4108, 0.2152, 0.1241]], "relaxed_in": "r²SCAN", "starting_structure": "a measured one from the Crystallography Open Database"}, "values": {"host_band_gap_eV": 5.96, "stable_charges": [1, -1], "transition_levels": [{"charges": "+1/-1", "above_valence_band_eV": 3.54, "below_conduction_band_eV": 2.42}]}, "ground_state": {"method": "r²SCAN", "program": "our DFT code", "energy_above_hull_meV_per_atom": 0, "magnetic_order": "none"}, "notes_on_the_results": {"notes": ["VASP then ran HSE06 on four of the defect's structures and on the perfect cell, with the atoms held. Those are the states that were stable in r²SCAN or might become so, and the hybrid hasn't tested any other charge. The valence-band top is the perfect cell's highest level, moved by r²SCAN's step from its k-point to the true top, and the gap of 6.0 eV is HSE06's by our DFT code.", "As the Fermi level rises through the gap, the defect's charge goes from +1 to −1. (+1/−1) lies 3.54 eV above the valence-band top and 2.42 eV below the conduction-band bottom. It takes more than one electron at once (negative U), and there the charge 0 lies 0.11 eV higher.", "Counting from the valence-band top, the study from r²SCAN's energies, in the same gap, has (+1/0) at 3.39 eV; (0/−1) at 3.46 eV.", "At a charge of +1, it has 1 O at 1.11 Å. At a charge of −1, it has 1 O at 0.97 Å, and one O atom has moved 0.9 Å towards it.", "At a charge of −1, HSE06 leaves a force of 0.7 eV/Å, net of any in the perfect cell, on an atom, so that state might gain up to some tenths of an eV by relaxing.", "In r²SCAN the lowest state at a charge of −1 came from the proton's own structure, and lies 1.96 eV below the best from the other starting structures.", "HSE06 often makes so wide a gap too narrow, by a few tenths of an eV or, in the widest, by over 2 eV, so levels may lie further from one edge or both than is given, and one just inside the true gap may be missed."], "on_the_method": {"known_error": "This sort of defect wasn't checked systematically, but donors' levels deeper than 0.1 eV were 0.3 eV from measured ones on average, and anion vacancies' 0.5 eV."}}, "run_times": {"this_property": ["Our DFT code, r²SCAN single point (24 atoms, 36 k-points): 11 s on 4 vCPUs (AMD EPYC).", "Our DFT code, HSE06 single point with band energies (24 atoms, 20 k-points, bands at 1 k-point): 1.7 min on 16 vCPUs (Intel Xeon).", "Our DFT code, r²SCAN single point with band energies (24 atoms, 60 k-points, bands at 4 k-points): 24 s on 4 vCPUs (Intel Xeon Platinum 8488C).", "Our DFT code, r²SCAN DFPT Γ-point phonons, permittivity and Born charges with their ground state (24 atoms, 36 k-points, further k-points of its own for the field's response): 53 s on 16 vCPUs (AMD EPYC).", "pydefect, finite-size charge corrections, 15 runs: 2 to 4 s each on 4 vCPUs, summing to 53 s.", "Its runs, timed or not, include those on the perfect crystal, and the semilocal search for the defect's structures."]}}